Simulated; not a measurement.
{"step": "H2* → 2 H*", "covered_by": "Cl*, 14 in the cell, or 8.9 a nm²", "face": "IrSi(011)", "about": "Part of a network of reactions for the thermal atomic layer deposition of IrSi on itself. The slab was cut from the crystal at rev-vdW-DF2's lattice (a = 5.556, b = 3.295, c = 6.265 Å), and is 7.4 Å thick, with its lowest 50% of atoms held and Si outermost. In rev-vdW-DF2 it had the lowest surface energy, by only 1 to 3%, of 38 endings of 9 low-index faces that aren't polar, each in its smallest cell, at chemical potentials midway between those of the film's equilibria with its two neighbouring solids. In rev-vdW-DF2's tests of this slab with Cl, CO and an adatom, a finer k-mesh than the energies' moved an energy of adsorption by up to 0.03 eV (1.6%), and more held layers by 0.07 eV (4.1%), where the percentages are of those energies' mean size.", "method": "Plane-wave PAW DFT in our DFT code. rev-vdW-DF2 made the structures and vibrations, from starts that learned potentials proposed, and r²SCAN+rVV10, optB88-vdW and RPBE are single points on those structures. optB88-vdW is close kin to rev-vdW-DF2, so their agreement shows little. RPBE has no dispersion, so it binds large fragments too weakly, to the slab and to each other. A star marks what is adsorbed. Energies are electronic, with no zero-point energy unless they say so. PET-MAD ran with D3 dispersion. The slab is Ir48Si48, with its lowest 48 atoms held, in a cell of 1.57 nm² by 22.5 Å, with a dipole correction. Its k-mesh is 2×2 shifted for structures and 2×2 shifted for energies, which are extrapolated from a Gaussian smearing of 0.2 eV. Each energy had a search for lower electronic states. rev-vdW-DF2's also tested for a magnet, and the other methods have spin only where it found one. In a bond or a structure the slab's atoms are marked (s) and the layer's (l), and z is from the slab's highest atom under the layer alone. Atoms count as bonded within 1.22 times the sum of their covalent radii plus 0.1 Å, and hollows of different stacking aren't told apart. Wavenumbers are with the slab held still, so by the reduced mass the stretch of a bond to one of its atoms is too low, by up to about half where that atom is much the lighter. The layer is held still too, so the stretch of a heavy atom's bond to one of its light atoms can be several times too low. The layer's copies are spectators, and whatever the equation names is added to them. Every structure has that same count, which stay whole on the slab but are arranged anew, and its energy is taken against the layer alone, as its own search arranged it, which needn't be the lowest way. What is added can squeeze the spectators into the rest of a small cell, which can cost more than on a wide face at this coverage. Only a metal atom that is added, bare or in a complex, may bond to spectators, and not if one of its ligands is their like. Any other bond to one counts as another species, and so as another step. Whether such a layer would form, or last at a process's temperature, isn't tested here. Each reactant and product is at its lowest found, in a cell of its own with the whole layer. But H2* was sought by landing the free molecule, so a lower form may lie behind a barrier. A path may pass through such a form, and the values still count from the given one.", "the_layer_alone_in_rev-vdW-DF2": {"copies_by_their_bonds": {"Cl to 1 Si": 8, "Cl to 2 Ir": 6}}, "search": "The learned potential PET-MAD began 18 scans and 40 guesses with the bonds half made, tried tops in 64 further arrangements of the spectators, and refined the lowest. A further search put DFT's top on the clean face among the spectators. DFT tried only the lowest few paths, and a lower one may exist. Moves between sites, of the spectators too, are taken to be faster than the step.", "known_errors": ["Against 15 barriers of small molecules on Ru, Rh, Ir and NiAl, derived from measurements (three are those of functionals that match molecular beams, one of them RPBE), the mean absolute error was 0.41 eV (46% of the mean size) in rev-vdW-DF2, 0.50 (55%) in r²SCAN+rVV10, 0.35 (39%) in optB88-vdW and 0.16 (18%) in RPBE. On average rev-vdW-DF2 put the 7 from the gas 0.56 eV (77%) too low, the 5 splittings on the surface 0.29 eV (31%) too low and the 3 recombinations 0.28 eV (22%) too high. In rev-vdW-DF2, 29 differences between them of over 0.2 eV (0.87 on average) were 58% off, and 86% had the right sign. So rev-vdW-DF2 missed our pass mark (0.2 eV and 25%, with differences under 50% off and 85% right in sign). RPBE met it. Trends between faces are barely tested. No measured case had a halogen, a precursor or a large ligand, or was on Mo or a silicide.", "That check is of clean faces. Among spectators only two values were checked, water's binding among O on Ru and CO's barrier to burning among O on Rh (with 0.44 of a layer, against the measured 0.5), and the mean absolute error was 0.18 eV (20% of the mean size) in rev-vdW-DF2, 0.33 (37%) in r²SCAN+rVV10, 0.18 (21%) in optB88-vdW and 0.27 (30%) in RPBE. These are too few for a pass.", "A lower arrangement may exist. A fragment that is no step's reactant has seldom had such a start.", "Of 161 random states and tops on covered faces, a search twice as long from another seed found one lower by over 0.1 eV for 29 (18%), by 1.12 eV at most, and only a higher one for 25. It found one for 1 of the 2 that had none.", "In 14 random cases with no spin in the narrower cells, VASP's r²SCAN+rVV10 gave the saddles' heights over their two ends within 0.008 eV of this program's on average (1.0% of their mean size), and 0.04 eV at worst."], "outcome": "The top is a saddle that was converged on DFT's forces, with a negative curvature along its mode. DFT relaxations from its two sides gave the structures before and after it. Those could stop at 0.05 eV/Å, so either may be a shelf and no true minimum.", "top_above_the_reactants_eV": {"covered": {"rev-vdW-DF2": 0.06, "r²SCAN+rVV10": -0.02, "optB88-vdW": 0.14, "RPBE": 0.07, "range": "0.16 eV, of values near zero (0.16 eV without RPBE)"}, "clean": {"rev-vdW-DF2": 0.42, "r²SCAN+rVV10": 0.4, "optB88-vdW": 0.43, "RPBE": 0.53}}, "top_above_the_free_molecule_eV": {"covered": {"rev-vdW-DF2": -0.06, "r²SCAN+rVV10": -0.27, "optB88-vdW": 0.14, "RPBE": 0.29, "range": "0.56 eV, 295% of their mean size (0.41 eV without RPBE)", "signs": "differ"}, "clean": {"rev-vdW-DF2": 0.36, "r²SCAN+rVV10": 0.33, "optB88-vdW": 0.36, "RPBE": 0.55}}, "top_above_the_products_eV": {"covered": {"rev-vdW-DF2": 1.08, "r²SCAN+rVV10": 1.35, "optB88-vdW": 1.0, "RPBE": 1.0, "range": "0.35 eV, 32% of their mean size (0.35 eV without RPBE)"}, "clean": {"rev-vdW-DF2": 1.09, "r²SCAN+rVV10": 1.39, "optB88-vdW": 0.93, "RPBE": 1.01}}, "reaction_energy_eV": {"covered": {"rev-vdW-DF2": -1.02, "r²SCAN+rVV10": -1.37, "optB88-vdW": -0.86, "RPBE": -0.93, "range": "0.51 eV, 49% of their mean size (0.51 eV without RPBE)", "signs": "agree"}, "clean": {"rev-vdW-DF2": -0.66, "r²SCAN+rVV10": -0.99, "optB88-vdW": -0.51, "RPBE": -0.48}}, "rise_of_the_top_from_the_clean_face_eV": {"rev-vdW-DF2": -0.42, "r²SCAN+rVV10": -0.6, "optB88-vdW": -0.22, "RPBE": -0.25, "range": "0.38 eV, 102% of their mean size (0.38 eV without RPBE)", "signs": "agree"}, "entrance": "PET-MAD pressed the molecule through the layer onto the slab and lifted it off in several ways, and DFT relaxed only the highest point of the lowest one or two, with the height of its centre held and springs that keep its bonds from stretching far, which can raise it. A point whose layer then moved by over 0.8 Å is passed over, so the easiest way in may be lower. It lay 2.7 Å from the slab, and at 0.05 eV against the free molecule in rev-vdW-DF2. So no clear barrier over the gas was seen, but the potential may hide one further in.", "rates": {"about": "By transition-state theory, at kT/h over the highest in free energy of the top and the two sides, with no tunnelling, diffusion or count of equivalent paths. Where two fragments meet, a constant is per site, and is to be multiplied by both coverages. The adsorbate's atoms vibrate harmonically on a rigid slab, with imaginary modes and those under 50 cm⁻¹ raised to that, which understates the entropy of what is loosely bound. They leave out the layer's own vibrations and the entropy of its arrangements.", "°C": [200, 300, 400], "forward": {"rev-vdW-DF2_zero_point_change_to_the_top_eV": -0.07, "rev-vdW-DF2_prefactor_over_the_top_at_300_°C_per_s": "6.4e+12", "log10_rate_constant_per_s": {"rev-vdW-DF2": [13.0, 13.0, 13.0], "r²SCAN+rVV10": [13.0, 13.1, 13.1], "optB88-vdW": [12.1, 12.2, 12.3], "RPBE": [12.8, 12.8, 12.8], "range": [0.9, 0.9, 0.8], "range_without_RPBE": [0.9, 0.9, 0.8]}}, "backward": {"rev-vdW-DF2_zero_point_change_to_the_top_eV": -0.09, "rev-vdW-DF2_prefactor_over_the_top_at_300_°C_per_s": "1.1e+13", "log10_rate_constant_per_s": {"rev-vdW-DF2": [2.4, 4.3, 5.7], "r²SCAN+rVV10": [-1.2, 1.4, 3.2], "optB88-vdW": [3.2, 5.0, 6.2], "RPBE": [3.3, 5.0, 6.3], "range": [4.5, 3.6, 3.1], "range_without_RPBE": [4.4, 3.6, 3.0]}}, "from_the_gas": {"about": "Of an ideal gas that is trapped at every collision, and then either leaves or takes this step, on 15 sites a nm². It assumes a free way to where the path begins, which may be a ready hole in the layer, so the real chance may be orders of magnitude lower.", "collisions_per_site_and_s_at_10_Pa": [57000.0, 52000.0, 48000.0], "log10_chance_per_collision_if_the_way_in_is_free": {"rev-vdW-DF2": [-1.3, -1.4, -1.4], "r²SCAN+rVV10": [-0.2, -0.3, -0.4], "optB88-vdW": [-3.4, -3.1, -2.9], "RPBE": [-5.1, -4.5, -4.0], "range": [4.9, 4.2, 3.6], "range_without_RPBE": [3.2, 2.8, 2.5]}}}, "in_rev-vdW-DF2": {"apart": {"H2*": "H to 1 Ir (×2)", "H*": "H to 1 Ir"}, "along_the_path": {"before": {"eV_against_the_top_on_the_structures_mesh": -0.06, "parting_H1–H2_Å": 0.87, "bonded": "H to 1 Ir (×2)"}, "top": {"eV_against_the_top_on_the_structures_mesh": 0.0, "parting_H1–H2_Å": 1.09, "bonded": "H to 1 Ir (×2)"}, "after": {"eV_against_the_top_on_the_structures_mesh": -0.52, "parting_H1–H2_Å": 2.26, "bonded": "H to 1 Ir (×2)"}}, "at_the_top": {"bonds_to_the_slab_Å": {"H1–Ir(s)": [1.74], "H2–Ir(s)": [1.68]}, "bader_charge_e": 0.04, "bader_charges_e": {"H1": 0.03, "H2": 0.01}, "work_function_eV": {"the_layer_alone": 5.97, "with_it": 5.94}, "wavenumbers_cm-1": "583i 439 501 565 1591 1954", "to_the_nearest_spectators_Å": ["H2–Cl(l) 2.78", "H2–Cl(l) 2.82", "H1–Cl(l) 3.26"], "structure_Å": "H1 0.00 0.00 0.24; H2 0.73 -0.64 0.74; Ir(s) 1.06 -0.78 -0.90; Cl(l) 2.88 0.64 1.95; Cl(l) 1.68 -2.94 2.07; Cl(l) -2.77 0.06 1.96"}}, "notes": ["H2* is bound differently on the clean face (no bond to the slab), so the two faces' values are of unlike states.", "On the clean face, the saddle's mode hardly changes the reacting H–H distance, so it's mainly another motion, such as a turn, a slide or an approach to the slab.", "The two faces' tops are bound in unlike ways, so their difference includes a change of path.", "In RPBE the reactant lies above the free molecule at this structure, so barriers and rates from that state mean little there."], "run_times": ["a search for a fragment's layers with the learned potential PET-MAD (120 atoms): 4,595 s on 16 vCPUs (AMD EPYC).", "anneals by molecular dynamics, and relaxations with a learned potential, and not DFT (110 atoms): 106 s on one shared H100.", "relaxations with a learned potential, and not DFT (110 atoms): 1 s on one shared H100.", "rev-vdW-DF2 relaxation of a slab in our DFT code, 5 runs (110 atoms): 83 to 169 s each on 16 vCPUs (AMD EPYC).", "rev-vdW-DF2 single point on a slab in our DFT code, with a search for lower electronic states, 3 runs (110 to 112 atoms): 52 to 333 s each on 16 vCPUs (AMD EPYC).", "a search for a fragment's poses with the learned potential PET-MAD (98 atoms): 167 s on 16 vCPUs (AMD EPYC).", "a search for a step's saddles with the learned potential PET-MAD, 3 runs (98 to 112 atoms): 860 to 3,557 s each on 16 vCPUs (Intel Xeon).", "a search for a fragment's poses among spectators with the learned potential PET-MAD (112 atoms): 705 s on 16 vCPUs (Intel Xeon).", "rev-vdW-DF2 search for a saddle and its ends in our DFT code, with the learned potential PET-MAD choosing the steps, 2 runs (112 atoms): 400 to 879 s each on 16 vCPUs (AMD EPYC).", "r²SCAN+rVV10 single point on a slab in our DFT code, with a search for lower electronic states, 2 runs (110 to 112 atoms): 192 to 453 s each on 16 vCPUs (AMD EPYC, Intel Xeon).", "optB88-vdW single point on a slab in our DFT code, with a search for lower electronic states, 2 runs (110 to 112 atoms): 52 to 107 s each on 16 vCPUs (AMD EPYC, Intel Xeon).", "RPBE single point on a slab in our DFT code, with a search for lower electronic states, 2 runs (110 to 112 atoms): 27 to 44 s each on 16 vCPUs (AMD EPYC).", "rev-vdW-DF2 force constants of an adsorbate by finite differences in our DFT code (112 atoms): 180 s on 16 vCPUs (AMD EPYC)."]}